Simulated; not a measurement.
{"formula": "KLi2LaI6", "space_group": "R3", "property": "Bader charges", "method": {"name": "r²SCAN+rVV10, with Bader's analysis of the density", "program": "our DFT code", "known_error": "In our tests on over 100 crystals, our DFT code's and VASP's mean charges of an element differed by 0.01 e in the median, and by about 0.3 e at most, in perchlorates, where our DFT code's match a calculation with all the electrons."}, "notes": ["A Bader charge is not an oxidation state: in a salt it's usually smaller, and in an alloy it also counts how the atoms share the space.", "Our own script averages the atoms' charges, and gives any maximum of the density on a bond between two like atoms of a non-metal or metalloid to those atoms.", "The values leave out spin–orbit coupling.", "The remaining notes are on the crystal's structure and ground state.", "The gap of a halide in r²SCAN+rVV10 is typically 25 to 35% too narrow, by our tests.", "With spin–orbit coupling a gap in r²SCAN+rVV10 is usually too narrow, so it needn't be nearer the real one than the gap without."], "structure": {"cell": {"a": 7.893, "c": 21.155}, "sites": [["K", "3a", 0, 0, 0], ["Li", "3a", 0, 0, 0.2014], ["Li", "3a", 0, 0, 0.7069], ["La", "3a", 0, 0, 0.5158], ["I", "9b", 0.0013, 0.3631, 0.4499], ["I", "9b", 0.0709, 0.736, 0.2813]], "relaxed_in": "r²SCAN+rVV10", "starting_structure": "a calculated one from the Alexandria database"}, "values": {"mean_charges_e": {"K": 0.83, "Li": 0.91, "La": 1.9, "I": -0.76}, "mean_basin_volumes_Å3": {"K": 22.4, "Li": 4.4, "La": 23.7, "I": 53.5}}, "ground_state": {"method": "r²SCAN+rVV10", "program": "our DFT code", "energy_above_hull_meV_per_atom": 56, "magnetic_order": "none"}, "run_times": {"this_property": ["Our DFT code, r²SCAN+rVV10 single point with Bader charges (10 atoms, 100 k-points): 55 s on 4 vCPUs (Intel Xeon)."]}}